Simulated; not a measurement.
{"formula": "Li2SrPaBr8", "space_group": "P-1", "property": "relaxed structure and formation energy", "method": {"name": "r²SCAN+rVV10", "program": "dft", "known_error": "On compounds of Pa to Cm in our tests, with or without rVV10, it missed over 50 measured formation enthalpies by 0.07 to 0.08 eV per atom and 147 volumes by 2.2% on average. Its competing phases and elements may have used any of our builds. Put on one zero, their energies agreed within 0.13 meV per atom in nine of ten, but about one magnetic run in fifty ended in another state."}, "notes": ["The values with spin–orbit coupling rest on a further run, with no atom moved and the spins started along c. All the others leave it out. With Pa to Cm we haven't tested the coupling's effect on the formation energy against measurement, and it can differ much between functionals and between programs.", "The hull is built from a list of measured and predicted phases of these elements, in the same method. Most of those were relaxed by a learned potential and then loosely by DFT, which in a few left the potential's cell as it was.", "In our tests the cohesive energies of Th to Cm missed by up to 1 eV per atom.", "A label such as Br1 counts that element's sites, in the structure's order.", "Our list of phases has no other structure of this formula, so none was compared.", "Few compounds of Pa have been made, so a missing competing phase is likelier than usual.", "A partly filled 5f shell has several states in r²SCAN, and a calculation can end in one that is up to 0.1 eV per atom above the lowest, with another gap and another ranking of the magnetic orders.", "The moments on protactinium are the spins alone, without the orbital moment, which opposes the spin and is usually as large or larger. The real moments on protactinium, and their order, may be quite different, or they may vanish.", "Protactinium has no stable isotope, so this crystal is radioactive.", "With spin–orbit coupling a gap in r²SCAN+rVV10 is usually too narrow, so it needn't be nearer the real one than the gap without.", "r²SCAN+rVV10 can choose the wrong magnetic order, or give one to a crystal that really has none."], "caution": "Some of these results are doubtful; see the notes after them.", "values": {"formation_energy_eV_per_atom": -1.845, "energy_above_hull_meV_per_atom": 52, "cohesive_energy_eV_per_atom": 3.84, "band_gap_eV": 1.16, "gap_is_direct": true, "least_direct_gap_eV": 1.16, "density_g_per_cm3": 4.16, "volume_Å3_per_atom": 32.31, "magnetic_order": "ferromagnetic", "kind_of_order_is_decided_in_this_method": false, "net_moment_μB_per_formula_unit": 1.0, "formation_energy_with_spin_orbit_eV_per_atom": -1.841, "band_gap_with_spin_orbit_eV": 0.99, "dimensions_of_bonding": 3, "is_polar": false, "nearest_neighbours_Å": {"Li–Br": 2.49, "Pa–Br": 2.77, "Sr–Br": 2.98}, "neighbours": {"Li": "4 Br (2 at 2.49, 1 at 2.53 and 1 at 2.64 Å) [LiBr₄, with angles of 99 to 132°]", "Sr": "6 Br (2 at 2.98, 2 at 3.06 and 2 at 3.12 Å) [SrBr₆ octahedron, angles 79 to 101°]", "Pa": "6 Br (2 at 2.77, 2 at 2.80 and 2 at 2.87 Å) [PaBr₆ octahedron]", "Br1": "1 Pa at 2.80 Å and 1 Sr at 3.06 Å", "Br2": "1 Li at 2.64 Å, 1 Pa at 2.87 Å and 1 Sr at 3.12 Å", "Br3": "1 Li at 2.53 Å and 1 Pa at 2.77 Å", "Br4": "2 Li at 2.49 Å (81° apart) and 1 Sr at 2.98 Å"}, "shortest_distances_of_other_pairs_Å": {"Li–Li": 3.22}, "lowest_mixture_of_other_formulas": [{"formula": "Li2PaBr6", "space_group": "P-31c", "share_of_atoms": 0.75, "formation_energy_eV_per_atom": -1.72, "structure_is_by_analogy": true}, {"formula": "SrBr2", "space_group": "P4/n", "share_of_atoms": 0.25, "formation_energy_eV_per_atom": -2.424, "structure_is_from": "the Materials Project"}], "energy_above_that_mixture_meV_per_atom": 52}, "structure": {"cell": {"a": 6.769, "b": 6.954, "c": 8.868, "alpha": 71.54, "beta": 89.98, "gamma": 78.97}, "sites": [["Li", "2i", 0.4634, 0.3533, 0.1747], ["Sr", "1a", 0, 0, 0], ["Pa", "1b", 0, 0, 0.5], ["Br", "2i", 0.1237, 0.236, 0.6714], ["Br", "2i", 0.0997, 0.267, 0.2026], ["Br", "2i", 0.3812, 0.7511, 0.5446], ["Br", "2i", 0.4142, 0.737, 0.0637]], "relaxed_in": "r²SCAN+rVV10", "before_relaxation": {"source": "a calculated one from the Alexandria database", "space_group": "P-1", "cell": {"a": 7.048, "b": 7.408, "c": 9.046, "alpha": 71.71, "beta": 89.34, "gamma": 78.54}, "sites": [["Li", "2i", 0.4625, 0.3586, 0.1725], ["Sr", "1a", 0, 0, 0], ["Pa", "1b", 0, 0, 0.5], ["Br", "2i", 0.1211, 0.2175, 0.6719], ["Br", "2i", 0.1261, 0.2313, 0.2108], ["Br", "2i", 0.3608, 0.7489, 0.5585], ["Br", "2i", 0.3901, 0.7255, 0.0576]]}}, "notes_on_the_results": {"notes": ["DFT reaches this structure both by itself and after a learned potential has taken the relaxation's first steps. No distortion of lower symmetry was looked for, except any that an order of spins or orbitals brings, so the crystal may be unstable against one.", "The lowest orders that were compared lie within 1 meV per magnetic atom of each other, so in this method the crystal would order only below about 10 K, if at all, unless other pairs of spins couple more strongly.", "Through its 4 Br, Li shares an edge with 1 Li, and corners with 3 Sr and 2 Pa. Through its 6 Br, Sr shares edges with 2 Pa, and corners with 6 Li. Through its 6 Br, Pa shares edges with 2 Sr, and corners with 4 Li.", "The formation energy is relative to bcc Li, fcc Sr (ferromagnetic in r²SCAN+rVV10, unlike the real metal; the moments lower that metal by about 8 meV per Sr atom), tetragonal Pa and solid Br₂.", "The magnetic order is undecided, since the lowest states are too close to rank with confidence.", "The band gap is direct, at the zone-boundary point k = (0.5, 0, −0.5). Both edges of the gap belong to the majority spin. The valence bands are as high at Γ, to within 0.01 eV. r²SCAN puts the filled 5f levels of protactinium too high and the empty ones too low, so the real gap may be much wider than r²SCAN's, as it was by 1.5 to 2 eV in our tests of three dioxides. Here k is in the reciprocal axes of the conventional cell."]}, "run_times": {"relaxation_and_ground_state": ["The learned potential PET-MAD, first guess at the structure, which DFT may not use (12 atoms): 17 s on 4 vCPUs (Intel Xeon).", "r²SCAN+rVV10 single point, 16 runs (spin-polarised): from 6 s (12 atoms, 24 k-points, light settings) to 57 s (24 atoms, 60 k-points) on 16 vCPUs (Intel Xeon), summing to 3.7 min.", "r²SCAN+rVV10 single point, 3 runs (12 atoms, 18 k-points, light settings): from 6 s to 14 s (spin-polarised) on 4 vCPUs, summing to 29 s.", "r²SCAN+rVV10 relaxation, 3 runs (12 atoms, spin-polarised): from 12 s (18 k-points, 2 steps) to 22 s (24 k-points, 6 steps) on 16 vCPUs (Intel Xeon), summing to 53 s.", "r²SCAN+rVV10 single point with band energies, 3 runs (12 atoms, spin-polarised): from 16 s (18 k-points, bands at 17 k-points) to 42 s (120 k-points, bands at 106 k-points) on 16 vCPUs (Intel Xeon), summing to 85 s.", "r²SCAN+rVV10+SOC single point with band energies, 2 runs (12 atoms, 18 k-points): 12 s (with a search for the band edges over many further k-points) and 37 s (bands at 17 k-points) on 16 vCPUs.", "Together these used 1.9 vCPU-hours."]}}